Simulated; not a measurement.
{"formula": "MgAsS3", "space_group": "C2/m", "property": "lattice thermal conductivity", "of": {"temperature_K": 300}, "method": {"name": "the phonons' Boltzmann equation with three-phonon, four-phonon and isotope scattering, and wave-like tunnelling between branches, on forces from r²SCAN+rVV10", "program": "The DFT code, phono3py 4.13 and FourPhonon 1.3, with our own scripts for the force constants", "known_error": "In our test of r²SCAN+rVV10 near 300 K on 14 crystals of layers or chains, and none of molecules, it was typically a factor of 1.4 from the measured value, and mostly too high."}, "notes": ["The crystal is taken as perfectly ordered, and any mixing of its elements on one kind of site, as in a solid solution, would usually lower the conductivity, and greatly if their masses differ widely.", "The conductivity is a mean over directions, for the perfect lattice as it is at 0 K, whether or not that survives to this temperature.", "The force constants were fitted to the forces in 142 randomly displaced supercells, with Born charges found by perturbation theory with r²SCAN.", "Across weak bonds the value is the least sure: in three layered crystals, other random supercells moved it by 11 to 24%, and the ratio of the best direction to the worst by up to 37%.", "The strongest bonds set the cubic forces' share, which says little of a loosely held atom.", "The carriers' medians are weighted by the heat that each mode carries, and that of the free path needn't be the product of the other two. These medians follow whichever modes still carry the heat, so more scattering can raise them.", "The carriers' speed along a direction is only its part that way, and the figures that name no direction are of the mean.", "Branches are counted from the lowest at each wavevector.", "The phonons' mesh has 990 wavevectors, and a listed mode's share of the heat is that of all its equivalent wavevectors together. The modes nearest Γ also stand for the longer waves that the mesh misses, so their shares, and those of the lowest frequencies, depend on the mesh.", "Tunnelling between branches is in the conductivity, and is left out of the shares of the heat and of the medians.", "An element's sites are numbered in the order in which the structure lists them.", "Wavevectors q are in the reciprocal axes of the conventional cell.", "The remaining notes are on the crystal's structure and ground state.", "The gap in r²SCAN+rVV10 is typically 20 to 30% too narrow, by our tests."], "values": {"conductivity_W_per_m_K": 6.9, "conductivity_by_axis_W_per_m_K": {"a": 9.6, "b": 8.8, "c": 2.8}, "principal_conductivities_W_per_m_K": [2.3, 8.8, 9.6], "isotopically_pure_conductivity_W_per_m_K": 6.9, "conductivity_in_100_nm_grains_W_per_m_K": 4.1, "conductivity_by_axis_within_one_100_nm_grain_W_per_m_K": {"a": 5.8, "b": 5.5, "c": 1.5}, "frequency_below_which_heat_is_carried_in_100_nm_grains_cm-1": {"50%": 65, "90%": 161}, "percent_of_heat_by_the_lowest_three_branches_in_100_nm_grains": 76, "lattice_thermal_diffusivity_mm2_per_s": 4.1, "isochoric_heat_capacity_MJ_per_m3_K": 1.69, "heat_carriers": {"median_free_path_nm": 64, "median_speed_km_per_s": 2.9, "median_lifetime_ps": 18, "percent_of_heat_capacity_that_carries_half_the_heat": 1.2}, "heat_carriers_along_the_best_direction": {"median_speed_km_per_s": 2.6, "median_lifetime_ps": 16, "percent_of_heat_capacity_that_carries_half_the_heat": 0.76}, "heat_carriers_along_the_worst_direction": {"median_speed_km_per_s": 1.8, "median_lifetime_ps": 52, "percent_of_heat_capacity_that_carries_half_the_heat": 0.13}, "frequency_below_which_heat_is_carried_cm-1": {"50%": 51, "90%": 134}, "percent_of_heat_by_frequency_cm-1": {"0 to 20": 7, "20 to 40": 26, "40 to 60": 26, "60 to 80": 19, "80 to 100": 8, "100 to 120": 3, "120 to 140": 1, "140 to 160": 3, "160 to 180": 2, "over 180": 4}, "percent_of_heat_by_branch": {"1": 21, "2": 30, "3": 34, "4": 2, "5": 2, "6": 1, "7 to 30": 10}, "modes_that_carry_the_most_heat": [{"branch": 3, "at": "q = (1/11, 0, 0)", "equivalent_wavevectors": 2, "frequency_cm-1": 29, "speed_km_per_s": 5.8, "lifetime_ps": 69, "percent_of_heat": 2.1}, {"branch": 3, "at": "q = (0, 1/5, 1/9)", "equivalent_wavevectors": 4, "frequency_cm-1": 38, "speed_km_per_s": 5.3, "lifetime_ps": 35, "percent_of_heat": 1.9}, {"branch": 3, "at": "q = (1/11, 1/5, −1/9)", "equivalent_wavevectors": 4, "frequency_cm-1": 47, "speed_km_per_s": 5.4, "lifetime_ps": 31, "percent_of_heat": 1.7}, {"branch": 3, "at": "q = (1/11, 0, −1/9)", "equivalent_wavevectors": 2, "frequency_cm-1": 29, "speed_km_per_s": 5.5, "lifetime_ps": 52, "percent_of_heat": 1.6}, {"branch": 3, "at": "q = (1/11, 1/5, 0)", "equivalent_wavevectors": 4, "frequency_cm-1": 46, "speed_km_per_s": 5.5, "lifetime_ps": 26, "percent_of_heat": 1.5}, {"branch": 3, "at": "q = (0, 1/5, 0)", "equivalent_wavevectors": 2, "frequency_cm-1": 36, "speed_km_per_s": 5.6, "lifetime_ps": 38, "percent_of_heat": 1.5}, {"branch": 3, "at": "q = (1/11, 0, 1/9)", "equivalent_wavevectors": 2, "frequency_cm-1": 34, "speed_km_per_s": 4.9, "lifetime_ps": 62, "percent_of_heat": 1.2}, {"branch": 3, "at": "q = (0, 0, 1/9)", "equivalent_wavevectors": 2, "frequency_cm-1": 19, "speed_km_per_s": 3.2, "lifetime_ps": 110, "percent_of_heat": 1.1}], "heat_capacity_weighted_anharmonic_linewidth_percent_of_frequency": 1.4, "cubic_forces_at_classical_thermal_displacements_percent_of_harmonic": 17, "four_phonon_percent_of_heat_carrying_phonons_scattering": 5, "tunnelling_percent_of_conductivity": 3}, "structure": {"cell": {"a": 6.188, "b": 10.721, "c": 6.894, "beta": 107.61}, "sites": [["Mg", "4g", 0, 0.1672, 0], ["As", "4i", 0.4372, 0, 0.8184], ["S", "4i", 0.2453, 0, 0.2529], ["S", "8j", 0.2565, 0.3296, 0.2528]], "relaxed_in": "r²SCAN+rVV10", "starting_structure": "a calculated one from the Alexandria database"}, "ground_state": {"method": "r²SCAN+rVV10", "program": "dft", "energy_above_hull_meV_per_atom": 66, "magnetic_order": "none"}, "notes_on_the_results": {"notes": ["The direction of the lowest principal value lies 1° from the normal to a and b.", "The conductivity would be 6% higher without four-phonon scattering, and 2% lower in the relaxation-time approximation.", "Our own correction for the longest sound waves, which phono3py's mesh samples poorly, gives 10% of the conductivity.", "The grains' walls are taken to scatter every phonon. The conductivity in grains includes 0.20 W/(m K) of tunnelling, which was calculated again with the walls' scattering added to the modes' widths. The values by axis within one grain include tunnelling.", "By the fitted force constants, the lowest optical mode at Γ is 87 cm⁻¹, with 66% of its kinetic energy on S (48% on S2 and 18% on S1) and 34% on Mg; and the lowest mode of the waves that double the cell, at q = (0, 0, 1/2), is 27 cm⁻¹, moving the atoms mostly along b, with 49% of its kinetic energy on S (32% on S2 and 16% on S1), 38% on As and 13% on Mg. Under 40 cm⁻¹ the fit can be off by tens of cm⁻¹, and can hide a weak instability. A mode can be low because its atoms are heavy, so these shares needn't show which atom is held most loosely.", "A separate calculation of its harmonic spectrum, by frozen waves, found no imaginary mode at its own wavevectors."]}, "run_times": {"this_property": ["Drawing of randomly displaced supercells: 2 s on 4 vCPUs (AMD EPYC).", "r²SCAN+rVV10 single point, 138 runs: from 6 s (30 atoms, 12 k-points) to 32 s (40 atoms, 12 k-points) on 16 vCPUs, summing to 24 min.", "r²SCAN+rVV10 single point, 8 runs (30 atoms): from 16 s (2×2×2 k-mesh) to 17 s (9 k-points) on 4 vCPUs (AMD EPYC), summing to 2.2 min.", "r²SCAN DFPT permittivity and Born charges with their ground state (10 atoms, 80 k-points, further k-points of its own for the field's response): 37 s on 16 vCPUs (AMD EPYC).", "phono3py and FourPhonon, phonon Boltzmann transport with three-phonon scattering and randomly sampled four-phonon processes, after a fit of force constants to given forces (10 atoms, 990 three-phonon q-points): 4.7 min on 16 vCPUs (Intel Xeon).", "Together these used 7.8 vCPU-hours."]}}